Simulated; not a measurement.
{"series": "On β-ZrF₄(100) with one added ZrF₄ unit, one Zr atom takes one acac after another", "what_changes": "their number", "about": "These values are gathered from the members' own records, and the series may have further members that aren't given here. A pair of members is compared in the methods that have both. The methods disagree on it if two put it in opposite orders, each by more than any stated margin, and it's otherwise too close to tell if one is within that margin. Signs are counted likewise. A percentage is null where the mean size is within the margin. Agreement between methods doesn't show that they're right.", "quantities": [{"quantity": "the energy to take up the last ligand from its acid, in eV", "methods_and_checks": ["A model of a step in thermal atomic layer etching. Materials and reagents are varied systematically, so this pair needn't be a known or workable etch. Each value is the energy of its equation's right side less the left, so a large positive one is a very unfavourable step. What isn't in square brackets is a gas. Each gas is the one written molecule, though some would condense or form dimers, as those of Al and Ga do strongly. Plane-wave PAW DFT, with no zero-point terms. Learned potentials proposed the structures, r²SCAN+rVV10 converged them, and any other method is a single point on those. RPBE has no dispersion term, so can put a state that dispersion binds, as it does a large adsorbed molecule, far too high. This sort missed our check against the temperatures at which chlorosilanes and TiCl₄ begin to etch fluoride powders, which tests only an order. Over 17 cases, the energy of an atom's whole removal from one flat face in r²SCAN+rVV10 put 28 of 38 like pairs (74%) in the measured order, where the mark was 75% and chance gives 50%. Those cases rest on seven slabs, and no other ligand or sort of surface was tested. With two or more ligands on the atom, one search alone can miss a far lower form. "], "members": [{"member": "1", "note": "[surface] + Hacac → [Zr with 1 acac] + HF. It starts from a rebuilt surface, 0.06 eV below the prepared one in r²SCAN+rVV10, in which the Zr atom has 6 F as neighbours. HSE06-D3(BJ), rev-vdW-DF2 and above all RPBE put the prepared surface below the rebuilt one, which shifts their values wherever only one side is rebuilt. acac is acetylacetonate.", "HSE06-D3(BJ)": -1.17, "ωB97M-V": -0.9}, {"member": "2", "note": "[Zr with 1 acac] + Hacac → [Zr with 2 acac] + HF. It starts from a rebuilt surface, 0.06 eV below the prepared one in r²SCAN+rVV10, in which the Zr atom has 6 F as neighbours. HSE06-D3(BJ), rev-vdW-DF2 and above all RPBE put the prepared surface below the rebuilt one, which shifts their values wherever only one side is rebuilt. With 2 acac, 1 of the surface's own F has gone to a new site, and that state's energy includes this, on which the methods can differ much. acac is acetylacetonate.", "r²SCAN+rVV10": -0.47, "HSE06-D3(BJ)": -0.43, "rev-vdW-DF2": -0.26, "RPBE": 0.65, "ωB97M-V": -0.59}, {"member": "3", "note": "[Zr with 2 acac] + Hacac → [Zr with 3 acac] + HF. It starts from a rebuilt surface, 0.06 eV below the prepared one in r²SCAN+rVV10, in which the Zr atom has 6 F as neighbours. HSE06-D3(BJ), rev-vdW-DF2 and above all RPBE put the prepared surface below the rebuilt one, which shifts their values wherever only one side is rebuilt. With 2 acac, 1 of the surface's own F has gone to a new site, and that state's energy includes this, on which the methods can differ much. acac is acetylacetonate. By a learned potential, the surface with 3 acac on its Zr atom and 3 F fewer is metastable by about 0.3 eV. Its own record lists a doubt.", "r²SCAN+rVV10": -0.22, "HSE06-D3(BJ)": -0.24, "rev-vdW-DF2": -0.03, "RPBE": 1.27, "ωB97M-V": -0.39}, {"member": "4", "note": "[Zr with 3 acac] + Hacac → [Zr with 4 acac] + HF. It starts from a rebuilt surface, 0.06 eV below the prepared one in r²SCAN+rVV10, in which the Zr atom has 6 F as neighbours. HSE06-D3(BJ), rev-vdW-DF2 and above all RPBE put the prepared surface below the rebuilt one, which shifts their values wherever only one side is rebuilt. With 4 acac, the Zr atom has moved 2.2 Å from its place in the rebuilt surface, and is already partly removed. acac is acetylacetonate. By a learned potential, the surface with 3 acac on its Zr atom and 3 F fewer is metastable by about 0.3 eV. Its own record lists a doubt.", "r²SCAN+rVV10": 0.41, "HSE06-D3(BJ)": 0.46, "rev-vdW-DF2": 0.46, "ωB97M-V": 0.33}]}, {"quantity": "the energy for the atom to leave with its ligands, in eV", "methods_and_checks": ["A model of a step in thermal atomic layer etching. Materials and reagents are varied systematically, so this pair needn't be a known or workable etch. Each value is the energy of its equation's right side less the left, so a large positive one is a very unfavourable step. What isn't in square brackets is a gas. Each gas is the one written molecule, though some would condense or form dimers, as those of Al and Ga do strongly. Plane-wave PAW DFT, with no zero-point terms. Learned potentials proposed the structures, r²SCAN+rVV10 converged them, and any other method is a single point on those. RPBE has no dispersion term, so can put a state that dispersion binds, as it does a large adsorbed molecule, far too high. This sort missed our check against the temperatures at which chlorosilanes and TiCl₄ begin to etch fluoride powders, which tests only an order. Over 17 cases, the energy of an atom's whole removal from one flat face in r²SCAN+rVV10 put 28 of 38 like pairs (74%) in the measured order, where the mark was 75% and chance gives 50%. Those cases rest on seven slabs, and no other ligand or sort of surface was tested. With two or more ligands on the atom, one search alone can miss a far lower form. "], "members": [{"member": "1", "note": "[Zr with 1 acac] → [vacancy] + ZrF₃(acac). It starts from a rebuilt surface, 0.06 eV below the prepared one in r²SCAN+rVV10, in which the Zr atom has 6 F as neighbours. HSE06-D3(BJ), rev-vdW-DF2 and above all RPBE put the prepared surface below the rebuilt one, which shifts their values wherever only one side is rebuilt.", "r²SCAN+rVV10": 2.7, "HSE06-D3(BJ)": 2.48, "rev-vdW-DF2": 2.13, "ωB97M-V": 2.71}, {"member": "2", "note": "[Zr with 2 acac] → [vacancy] + ZrF₂(acac)₂. It starts from a rebuilt surface, 0.06 eV below the prepared one in r²SCAN+rVV10, in which the Zr atom has 6 F as neighbours. HSE06-D3(BJ), rev-vdW-DF2 and above all RPBE put the prepared surface below the rebuilt one, which shifts their values wherever only one side is rebuilt. With 2 acac, 1 of the surface's own F has gone to a new site, and that state's energy includes this, on which the methods can differ much.", "r²SCAN+rVV10": 2.97, "HSE06-D3(BJ)": 2.72, "rev-vdW-DF2": 2.27, "RPBE": 0.11, "ωB97M-V": 3.0}, {"member": "3", "note": "[Zr with 3 acac] → [vacancy] + ZrF(acac)₃. It starts from a rebuilt surface, 0.06 eV below the prepared one in r²SCAN+rVV10, in which the Zr atom has 6 F as neighbours. HSE06-D3(BJ), rev-vdW-DF2 and above all RPBE put the prepared surface below the rebuilt one, which shifts their values wherever only one side is rebuilt. By a learned potential, the surface with 3 acac on its Zr atom and 3 F fewer is metastable by about 0.3 eV. Its own record lists a doubt.", "r²SCAN+rVV10": 3.42, "HSE06-D3(BJ)": 3.25, "rev-vdW-DF2": 2.63, "RPBE": -0.4, "ωB97M-V": 3.58}, {"member": "4", "note": "[Zr with 4 acac] → [vacancy] + Zr(acac)₄. It starts from a rebuilt surface, 0.06 eV below the prepared one in r²SCAN+rVV10, in which the Zr atom has 6 F as neighbours. HSE06-D3(BJ), rev-vdW-DF2 and above all RPBE put the prepared surface below the rebuilt one, which shifts their values wherever only one side is rebuilt. With 4 acac, the Zr atom has moved 2.2 Å from its place in the rebuilt surface, and is already partly removed. Its own record lists a doubt.", "r²SCAN+rVV10": 3.28, "HSE06-D3(BJ)": 3.09, "rev-vdW-DF2": 2.51, "ωB97M-V": 3.39}]}, {"quantity": "the energy of the whole removal from this site, in eV", "methods_and_checks": ["A model of a step in thermal atomic layer etching. Materials and reagents are varied systematically, so this pair needn't be a known or workable etch. Each value is the energy of its equation's right side less the left, so a large positive one is a very unfavourable step. What isn't in square brackets is a gas. Each gas is the one written molecule, though some would condense or form dimers, as those of Al and Ga do strongly. Plane-wave PAW DFT, with no zero-point terms. Learned potentials proposed the structures, r²SCAN+rVV10 converged them, and any other method is a single point on those. RPBE has no dispersion term, so can put a state that dispersion binds, as it does a large adsorbed molecule, far too high. This sort missed our check against the temperatures at which chlorosilanes and TiCl₄ begin to etch fluoride powders, which tests only an order. Over 17 cases, the energy of an atom's whole removal from one flat face in r²SCAN+rVV10 put 28 of 38 like pairs (74%) in the measured order, where the mark was 75% and chance gives 50%. Those cases rest on seven slabs, and no other ligand or sort of surface was tested. With two or more ligands on the atom, one search alone can miss a far lower form. "], "members": [{"member": "1", "note": "[surface] + Hacac → [vacancy] + ZrF₃(acac) + HF. It starts from a rebuilt surface, 0.06 eV below the prepared one in r²SCAN+rVV10, in which the Zr atom has 6 F as neighbours. HSE06-D3(BJ), rev-vdW-DF2 and above all RPBE put the prepared surface below the rebuilt one, which shifts their values wherever only one side is rebuilt.", "r²SCAN+rVV10": 1.87, "HSE06-D3(BJ)": 1.31, "ωB97M-V": 1.82}, {"member": "2", "note": "[surface] + 2 Hacac → [vacancy] + ZrF₂(acac)₂ + 2 HF. It starts from a rebuilt surface, 0.06 eV below the prepared one in r²SCAN+rVV10, in which the Zr atom has 6 F as neighbours. HSE06-D3(BJ), rev-vdW-DF2 and above all RPBE put the prepared surface below the rebuilt one, which shifts their values wherever only one side is rebuilt.", "r²SCAN+rVV10": 1.67, "ωB97M-V": 1.52}, {"member": "3", "note": "[surface] + 3 Hacac → [vacancy] + ZrF(acac)₃ + 3 HF. It starts from a rebuilt surface, 0.06 eV below the prepared one in r²SCAN+rVV10, in which the Zr atom has 6 F as neighbours. HSE06-D3(BJ), rev-vdW-DF2 and above all RPBE put the prepared surface below the rebuilt one, which shifts their values wherever only one side is rebuilt. Its own record lists a doubt.", "r²SCAN+rVV10": 1.9, "HSE06-D3(BJ)": 1.4, "rev-vdW-DF2": 1.31}, {"member": "4", "note": "[surface] + 4 Hacac → [vacancy] + Zr(acac)₄ + 4 HF. It starts from a rebuilt surface, 0.06 eV below the prepared one in r²SCAN+rVV10, in which the Zr atom has 6 F as neighbours. HSE06-D3(BJ), rev-vdW-DF2 and above all RPBE put the prepared surface below the rebuilt one, which shifts their values wherever only one side is rebuilt. Its own record lists a doubt.", "r²SCAN+rVV10": 2.17, "HSE06-D3(BJ)": 1.71, "rev-vdW-DF2": 1.65, "ωB97M-V": 1.85}]}, {"quantity": "the energy of the whole removal from the bulk crystal, in eV", "methods_and_checks": ["A model of a step in thermal atomic layer etching. Materials and reagents are varied systematically, so this pair needn't be a known or workable etch. Each value is the energy of its equation's right side less the left, so a large positive one is a very unfavourable step. What isn't in square brackets is a gas. Each gas is the one written molecule, though some would condense or form dimers, as those of Al and Ga do strongly. Plane-wave PAW DFT, with no zero-point terms. Learned potentials proposed the structures, r²SCAN+rVV10 converged them, and any other method is a single point on those. RPBE has no dispersion term, so can put a state that dispersion binds, as it does a large adsorbed molecule, far too high. This sort missed our check against the temperatures at which chlorosilanes and TiCl₄ begin to etch fluoride powders, which tests only an order. Over 17 cases, the energy of an atom's whole removal from one flat face in r²SCAN+rVV10 put 28 of 38 like pairs (74%) in the measured order, where the mark was 75% and chance gives 50%. Those cases rest on seven slabs, and no other ligand or sort of surface was tested. With two or more ligands on the atom, one search alone can miss a far lower form. "], "members": [{"member": "1", "note": "[Zr's share of the crystal] + Hacac → ZrF₃(acac) + HF.", "r²SCAN+rVV10": 2.36, "HSE06-D3(BJ)": 2.06, "rev-vdW-DF2": 1.77, "RPBE": 0.48, "ωB97M-V": 2.32}, {"member": "2", "note": "[Zr's share of the crystal] + 2 Hacac → ZrF₂(acac)₂ + 2 HF.", "r²SCAN+rVV10": 2.16, "HSE06-D3(BJ)": 1.86, "rev-vdW-DF2": 1.65, "RPBE": 0.68, "ωB97M-V": 2.02}, {"member": "3", "note": "[Zr's share of the crystal] + 3 Hacac → ZrF(acac)₃ + 3 HF. Its own record lists a doubt.", "r²SCAN+rVV10": 2.39, "HSE06-D3(BJ)": 2.15, "rev-vdW-DF2": 1.99, "RPBE": 1.44, "ωB97M-V": 2.2}, {"member": "4", "note": "[Zr's share of the crystal] + 4 Hacac → Zr(acac)₄ + 4 HF. Its own record lists a doubt.", "r²SCAN+rVV10": 2.66, "HSE06-D3(BJ)": 2.46, "rev-vdW-DF2": 2.33, "RPBE": 2.35, "ωB97M-V": 2.35}], "agreement": {"margin": 0.03, "all methods but RPBE": {"on_each_member's_sign": {"agree": 4, "disagree": 0}, "on_each_pair's_order": {"agree": 4, "disagree": 1, "too_close_to_tell": 1}}, "all methods": {"on_each_member's_sign": {"agree": 4, "disagree": 0}, "on_each_pair's_order": {"agree": 3, "disagree": 2, "too_close_to_tell": 1}}, "HSE06-D3(BJ) against r²SCAN+rVV10": {"on_each_member's_sign": {"agree": 4, "disagree": 0}, "on_each_pair's_order": {"agree": 5, "disagree": 0, "too_close_to_tell": 1}, "mean_difference": -0.26, "mean_absolute_difference_as_percent_of_the_mean_size": 10.9, "mean_absolute_difference_in_changes_between_members_as_percent_of_their_mean_size": 23.5}, "rev-vdW-DF2 against r²SCAN+rVV10": {"on_each_member's_sign": {"agree": 4, "disagree": 0}, "on_each_pair's_order": {"agree": 5, "disagree": 0, "too_close_to_tell": 1}, "mean_difference": -0.458, "mean_absolute_difference_as_percent_of_the_mean_size": 19.1, "mean_absolute_difference_in_changes_between_members_as_percent_of_their_mean_size": 58.2}, "ωB97M-V against r²SCAN+rVV10": {"on_each_member's_sign": {"agree": 4, "disagree": 0}, "on_each_pair's_order": {"agree": 4, "disagree": 0, "too_close_to_tell": 2}, "mean_difference": -0.17, "mean_absolute_difference_as_percent_of_the_mean_size": 7.1, "mean_absolute_difference_in_changes_between_members_as_percent_of_their_mean_size": 56.2}, "RPBE against r²SCAN+rVV10": {"on_each_member's_sign": {"agree": 4, "disagree": 0}, "on_each_pair's_order": {"agree": 4, "disagree": 1, "too_close_to_tell": 1}, "mean_absolute_difference_as_percent_of_the_mean_size": 48.3, "mean_absolute_difference_in_changes_between_members_as_percent_of_their_mean_size": 342.5}}}, {"quantity": "the energy to take up the last ligand from another reagent, in eV", "methods_and_checks": ["A model of a step in thermal atomic layer etching. Materials and reagents are varied systematically, so this pair needn't be a known or workable etch. Each value is the energy of its equation's right side less the left, so a large positive one is a very unfavourable step. What isn't in square brackets is a gas. Each gas is the one written molecule, though some would condense or form dimers, as those of Al and Ga do strongly. Plane-wave PAW DFT, with no zero-point terms. Learned potentials proposed the structures, r²SCAN+rVV10 converged them, and any other method is a single point on those. RPBE has no dispersion term, so can put a state that dispersion binds, as it does a large adsorbed molecule, far too high. This sort missed our check against the temperatures at which chlorosilanes and TiCl₄ begin to etch fluoride powders, which tests only an order. Over 17 cases, the energy of an atom's whole removal from one flat face in r²SCAN+rVV10 put 28 of 38 like pairs (74%) in the measured order, where the mark was 75% and chance gives 50%. Those cases rest on seven slabs, and no other ligand or sort of surface was tested. With two or more ligands on the atom, one search alone can miss a far lower form. "], "members": [{"member": "1", "note": "[surface] + Sn(acac)₂ → [Zr with 1 acac] + SnF(acac). It starts from a rebuilt surface, 0.06 eV below the prepared one in r²SCAN+rVV10, in which the Zr atom has 6 F as neighbours. HSE06-D3(BJ), rev-vdW-DF2 and above all RPBE put the prepared surface below the rebuilt one, which shifts their values wherever only one side is rebuilt.", "r²SCAN+rVV10": -1.06, "HSE06-D3(BJ)": -1.4}, {"member": "2", "note": "[Zr with 1 acac] + Sn(acac)₂ → [Zr with 2 acac] + SnF(acac). It starts from a rebuilt surface, 0.06 eV below the prepared one in r²SCAN+rVV10, in which the Zr atom has 6 F as neighbours. HSE06-D3(BJ), rev-vdW-DF2 and above all RPBE put the prepared surface below the rebuilt one, which shifts their values wherever only one side is rebuilt. With 2 acac, 1 of the surface's own F has gone to a new site, and that state's energy includes this, on which the methods can differ much.", "r²SCAN+rVV10": -0.7, "RPBE": 0.08, "ωB97M-V": -0.74}, {"member": "3", "note": "[Zr with 2 acac] + Sn(acac)₂ → [Zr with 3 acac] + SnF(acac). It starts from a rebuilt surface, 0.06 eV below the prepared one in r²SCAN+rVV10, in which the Zr atom has 6 F as neighbours. HSE06-D3(BJ), rev-vdW-DF2 and above all RPBE put the prepared surface below the rebuilt one, which shifts their values wherever only one side is rebuilt. With 2 acac, 1 of the surface's own F has gone to a new site, and that state's energy includes this, on which the methods can differ much. By a learned potential, the surface with 3 acac on its Zr atom and 3 F fewer is metastable by about 0.3 eV. Its own record lists a doubt.", "HSE06-D3(BJ)": -0.47, "rev-vdW-DF2": -0.29, "RPBE": 0.7, "ωB97M-V": -0.54}, {"member": "4", "note": "[Zr with 3 acac] + Sn(acac)₂ → [Zr with 4 acac] + SnF(acac). It starts from a rebuilt surface, 0.06 eV below the prepared one in r²SCAN+rVV10, in which the Zr atom has 6 F as neighbours. HSE06-D3(BJ), rev-vdW-DF2 and above all RPBE put the prepared surface below the rebuilt one, which shifts their values wherever only one side is rebuilt. With 4 acac, the Zr atom has moved 2.2 Å from its place in the rebuilt surface, and is already partly removed. By a learned potential, the surface with 3 acac on its Zr atom and 3 F fewer is metastable by about 0.3 eV. Its own record lists a doubt.", "r²SCAN+rVV10": 0.18, "HSE06-D3(BJ)": 0.23, "rev-vdW-DF2": 0.2, "ωB97M-V": 0.18}]}, {"quantity": "the energy of the whole removal from this site by that reagent, in eV", "methods_and_checks": ["A model of a step in thermal atomic layer etching. Materials and reagents are varied systematically, so this pair needn't be a known or workable etch. Each value is the energy of its equation's right side less the left, so a large positive one is a very unfavourable step. What isn't in square brackets is a gas. Each gas is the one written molecule, though some would condense or form dimers, as those of Al and Ga do strongly. Plane-wave PAW DFT, with no zero-point terms. Learned potentials proposed the structures, r²SCAN+rVV10 converged them, and any other method is a single point on those. RPBE has no dispersion term, so can put a state that dispersion binds, as it does a large adsorbed molecule, far too high. This sort missed our check against the temperatures at which chlorosilanes and TiCl₄ begin to etch fluoride powders, which tests only an order. Over 17 cases, the energy of an atom's whole removal from one flat face in r²SCAN+rVV10 put 28 of 38 like pairs (74%) in the measured order, where the mark was 75% and chance gives 50%. Those cases rest on seven slabs, and no other ligand or sort of surface was tested. With two or more ligands on the atom, one search alone can miss a far lower form. "], "members": [{"member": "1", "note": "[surface] + Sn(acac)₂ → [vacancy] + ZrF₃(acac) + SnF(acac). It starts from a rebuilt surface, 0.06 eV below the prepared one in r²SCAN+rVV10, in which the Zr atom has 6 F as neighbours. HSE06-D3(BJ), rev-vdW-DF2 and above all RPBE put the prepared surface below the rebuilt one, which shifts their values wherever only one side is rebuilt.", "r²SCAN+rVV10": 1.64, "HSE06-D3(BJ)": 1.08, "ωB97M-V": 1.67}, {"member": "2", "note": "[surface] + 2 Sn(acac)₂ → [vacancy] + ZrF₂(acac)₂ + 2 SnF(acac). It starts from a rebuilt surface, 0.06 eV below the prepared one in r²SCAN+rVV10, in which the Zr atom has 6 F as neighbours. HSE06-D3(BJ), rev-vdW-DF2 and above all RPBE put the prepared surface below the rebuilt one, which shifts their values wherever only one side is rebuilt.", "r²SCAN+rVV10": 1.21, "ωB97M-V": 1.22}, {"member": "3", "note": "[surface] + 3 Sn(acac)₂ → [vacancy] + ZrF(acac)₃ + 3 SnF(acac). It starts from a rebuilt surface, 0.06 eV below the prepared one in r²SCAN+rVV10, in which the Zr atom has 6 F as neighbours. HSE06-D3(BJ), rev-vdW-DF2 and above all RPBE put the prepared surface below the rebuilt one, which shifts their values wherever only one side is rebuilt. Its own record lists a doubt.", "r²SCAN+rVV10": 1.21, "ωB97M-V": 1.26}, {"member": "4", "note": "[surface] + 4 Sn(acac)₂ → [vacancy] + Zr(acac)₄ + 4 SnF(acac). It starts from a rebuilt surface, 0.06 eV below the prepared one in r²SCAN+rVV10, in which the Zr atom has 6 F as neighbours. HSE06-D3(BJ), rev-vdW-DF2 and above all RPBE put the prepared surface below the rebuilt one, which shifts their values wherever only one side is rebuilt. Its own record lists a doubt.", "r²SCAN+rVV10": 1.26, "rev-vdW-DF2": 0.6, "ωB97M-V": 1.26}]}]}